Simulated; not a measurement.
{"material": "amorphous Zr₈₁Ba₁₉ oxide", "family": "optical oxide films and glasses", "design": {"base": "Zr", "second": "Ba", "second_percent": 19, "third": null, "third_percent": 0, "fourth": null, "fourth_percent": 0}, "nominal_atomic_percent": {"Ba": 6.76, "O": 64.41, "Zr": 28.83}, "method": "The learned potential PET-MAD-S 1.6 cooled 6 melts of about 101 atoms (starting temperature 3800 to 4300 K) at 84 to 94 K/ps, with its pressure corrected to DFT's, to 45% of their starting temperature, and then to 300 K in a few ps. r²SCAN+rVV10 then relaxed each glass's atoms and volume at 0 K. Springs kept the hot anions from pairing. So fast a quench leaves more disorder than a real glass has, and the composition may really crystallise or unmix. VASP then calculated the cells in r²SCAN+rVV10 at one k-point, without spin. A learned potential proposes how the ions follow a strain or a field, and directions in which it slides are pinned. That can leave one cell's modulus a fifth too high. The moduli are Voigt's averages, an upper bound. Neighbours are counted within 1.32 times the cation's usual distance to its three nearest anions, and their means are over the cations. The mean bond length averages each kind of bond's median. The formation energy is from the elements' crystals and molecules, with no correction. The electrons' responses are plain r²SCAN's. The spectrum is of independent electrons on a finer mesh, with the empty bands raised by HSE06's shift. Tauc's line is fitted where α is 30,000 to 200,000 per cm, and no gap is given where it ends well below the cells' lowest transitions. The index is at 633 nm, from ε∞ in a finite field, with that spectrum's dispersion.", "check_against_measurements": {"summary": "Against measurements on dense films and bulk glasses of oxides and oxynitrides, this method's mean error, and its root-mean-square error in a change, were: density 1% low and 5% (45 cases); Young's modulus 18% low and 21% (29 cases); index 1% high and 3% (34 cases); dielectric constant κ 3% low and 37% (76 cases); Tauc gap 13% low and 23% (31 cases, and 1 with no value). Over amorphous materials of all sorts, they were 1% high and 2% for 50 bond lengths, and 1% high and 13% for 53 coordination numbers. No formation energy or thermal conductivity was compared.", "properties": {"density": {"bar": "met", "least_change_taken_as_resolved": "12%"}, "Young's modulus": {"bar": "missed, with an error in a change of 21% (23% among films), against a bar of 11% and 64% for predicting no change", "least_change_taken_as_resolved": "26%"}, "refractive index": {"bar": "missed, with an error in a change of 4.1% among films, against a bar of 3.5% and 19% for predicting no change", "least_change_taken_as_resolved": "7%"}, "dielectric constant κ": {"bar": "missed, with an error in a change of 37% (45% among films), against a bar of 15% and 90% for predicting no change", "least_change_taken_as_resolved": "57%"}, "Tauc gap": {"bar": "missed, with an error in a change of 23%, against a bar of 9% and 39% for predicting no change", "least_change_taken_as_resolved": "26%"}, "mean bond length": {"bar": "missed, with an error in a change of 2.7% among films, against a bar of 2% and 22% for predicting no change", "least_change_taken_as_resolved": "4%"}, "mean coordination number": {"bar": "missed, with an error in a change of 13% (15% among films), against a bar of 10% and 69% for predicting no change", "least_change_taken_as_resolved": "17%"}}}, "known_limit": "In the comparison with measurements, five of nine films with much La or Zr had a calculated κ of 1.6 to 1.8 times the measured one, though two of LaLuO₃ had a third too little. So a rise in κ that comes from adding either may not be real.", "density_g_per_cm3": {"mean": 5.36, "standard_error": 0.08, "cells": 6}, "youngs_modulus_gpa": {"mean": 108.824, "standard_error": 3.733, "cells": 5}, "refractive_index": {"mean": 2.104, "standard_error": 0.012, "cells": 4}, "static_dielectric_constant": {"mean": 22.535, "standard_error": 0.89, "cells": 4}, "tauc_gap_ev": {"mean": 5.171, "standard_error": 0.072, "cells": 4}, "mean_coordination": {"mean": 6.549, "standard_error": 0.051, "cells": 6}, "mean_bond_length_angstrom": {"mean": 2.283, "standard_error": 0.006, "cells": 6}, "formation_energy_ev_per_atom": {"mean": -3.604, "standard_error": 0.006, "cells": 6}, "neighbours": {"Ba": {"O": {"number": 8.122, "median_distance_angstrom": 2.812}}, "O": {"Ba": {"number": 0.856, "median_distance_angstrom": 2.812}, "Zr": {"number": 2.763, "median_distance_angstrom": 2.119}}, "Zr": {"O": {"number": 6.178, "median_distance_angstrom": 2.119}}}, "spectrum": {"note": "Near and below the gap it includes the defect states that so fast a quench leaves.", "photon_energy_ev": [4.2, 4.7, 5.2, 5.7, 6.2, 6.7, 7.2, 7.7, 8.2], "epsilon_2": [0.0, 0.0, 0.047, 0.537, 1.925, 3.702, 5.039, 5.39, 5.32]}, "notes_on_the_results": {"remarks": ["Cell 6 gave no elastic constants. They came out unstable, which this method's noise can cause.", "HSE06's highest filled and lowest empty levels at Γ, which may be a defect's, lie 4.94, 5.24, 5.17, 4.84 eV apart in the cells. It puts the six levels on each side of the gap 1.11 eV further apart, on average, than r²SCAN does.", "Tauc's line is fitted to the cells' mean r²SCAN spectrum of independent electrons, raised by that much, where α is 30,000 to 200,000 cm⁻¹. α first reaches 10,000 cm⁻¹ at 5.30 eV and 100,000 cm⁻¹ at 5.90 eV.", "The cells' own indices are 2.112, 2.069, 2.115, 2.122, and those cells' mean density is 5.453 g/cm³."]}, "run_times": ["melt and quench on the learned potential PET-MAD-S 1.6 (with VASP's single points, to correct its pressure), 6 runs (99 to 101 atoms): 7,111 to 7,963 s each on 4 vCPUs (AMD EPYC).", "r²SCAN+rVV10 relaxation in VASP, 6 runs (99 to 101 atoms): 532 to 813 s each on 16 vCPUs (AMD EPYC, Intel Xeon).", "r²SCAN response to a field in VASP, 4 runs (99 to 101 atoms): 1,458 to 3,001 s each on 16 vCPUs (AMD EPYC, Intel Xeon).", "r²SCAN+rVV10 force constants in VASP, 4 runs (99 to 101 atoms): 528 to 794 s each on 16 vCPUs (AMD EPYC, Intel Xeon).", "r²SCAN+rVV10 elastic constants in VASP, 5 runs (99 to 101 atoms): 745 to 1,268 s each on 16 vCPUs (AMD EPYC, Intel Xeon).", "HSE06 levels in VASP, 4 runs (99 to 101 atoms): 274 to 446 s each on 16 vCPUs (AMD EPYC).", "r²SCAN optical spectrum in VASP, 4 runs (99 to 101 atoms): 796 to 1,240 s each on 16 vCPUs (AMD EPYC, Intel Xeon).", "r²SCAN+rVV10 elastic constants in VASP, with no result: 1,467 s on 16 vCPUs (AMD EPYC)."]}